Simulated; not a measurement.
{"formula": "Li2PbHfF8", "space_group": "I-4", "property": "effective masses", "method": {"name": "r²SCAN without spin–orbit coupling or phonons, as the bare bands' conductivity masses, averaged over each edge's carriers at 300 K", "program": "The DFT code and BoltzTraP2 26.3.1"}, "notes": ["A carrier's mass is the harmonic mean over directions.", "The distance to the next band is the least at one k-point, among the states within 0.1 eV of the edge.", "Spin–orbit coupling on its heavy atoms can change the masses markedly.", "Coordinates of k are in the reciprocal axes of the conventional cell.", "The remaining notes are on the crystal's structure and ground state.", "The gap of a halide in r²SCAN is typically 25 to 35% too narrow, by our tests.", "With spin–orbit coupling a gap in r²SCAN is usually too narrow, so it needn't be nearer the real one than the gap without."], "caution": "Some of these results are doubtful; see the notes after them.", "values": {"electron_mass_mₑ": 3.4, "electron_masses_by_direction_mₑ": {"in the ab plane": 2.8, "along c": 6.2}, "electron_density_of_states_mass_mₑ": 7.4, "effective_density_of_conduction_states_at_300_K_per_cm3": 5.1e+20, "conduction_bottom_at": "zone-boundary point k = (0.5, 0.5, 0)", "distance_to_the_next_conduction_band_eV": 0.01, "hole_mass_mₑ": 8.0, "hole_masses_by_direction_mₑ": {"in the ab plane": 16, "along c": 3.9}, "hole_density_of_states_mass_mₑ": 10, "effective_density_of_valence_states_at_300_K_per_cm3": 7.9e+20, "valence_top_at": "zone-boundary point k = (0, 0, 1)", "distance_to_the_next_valence_band_eV": 1.29}, "structure": {"cell": {"a": 5.171, "c": 11.134}, "sites": [["Li", "2a", 0, 0, 0], ["Li", "2c", 0, 0.5, 0.25], ["Pb", "2b", 0, 0, 0.5], ["Hf", "2d", 0, 0.5, 0.75], ["F", "8g", 0.1259, 0.2836, 0.9062], ["F", "8g", 0.1866, 0.7885, 0.3104]], "relaxed_in": "r²SCAN", "starting_structure": "a calculated one, made by putting other elements into a structure from the Materials Project or the Crystallography Open Database and relaxing it with the learned potential PET-OMat"}, "ground_state": {"method": "r²SCAN", "program": "dft", "energy_above_hull_meV_per_atom": 12, "magnetic_order": "none"}, "notes_on_the_results": {"notes": ["HSE06 puts the conduction bottom at zone-boundary point k = (0.5, 0, 0.5), so the electrons' masses may differ from these."], "on_the_method": {"known_error": "We have no test on bands as narrow as its electrons' and holes', whose masses depend strongly on the functional, and whose real carriers often hop as small polarons."}}, "run_times": {"this_property": ["r²SCAN single point with band energies (12 atoms, 75 k-points, bands at 67 k-points): 16 s on 4 vCPUs (Intel Xeon).", "r²SCAN single point with band energies, 4 runs (12 atoms, 75 k-points): from 9 s (bands at 320 k-points) to 23 s (bands at 301 k-points) on 16 vCPUs, summing to 62 s.", "BoltzTraP2, band interpolation and Boltzmann transport (12 atoms, 4 bands, 589 irreducible k-points): 6 s on 4 vCPUs (AMD EPYC).", "Together these used 18 vCPU-minutes."]}}